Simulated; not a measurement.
{"formula": "SrPd3O4", "space_group": "Pm-3n", "property": "Seebeck coefficient against doping and temperature", "of": {"carriers": "holes"}, "method": {"name": "Boltzmann equation at a constant relaxation time, on HSE06's bands with spin–orbit coupling", "program": "The DFT code and BoltzTraP2 26.3.1", "known_error": "In our tests on five undoped semimetals at 300 K, it had the wrong sign in two, and missed the measured coefficients by 8 to 79 μV/K, while it gave another, Fe₂VAl, a false gap of about 1 eV. In later tests with the DFT code on ScAs and WSi₂, whose bands overlap by over 1 eV, it had the right signs, and missed their small coefficients by up to 7 μV/K. In our tests on 16 doped crystals with gaps under 1 eV in r²SCAN, it missed 66 measured coefficients by 20 μV/K in the median, and nine in ten by under 70. Our tests had bands that were fitted to HSE06's levels at fewer k-points."}, "notes": ["The undoped values hang on the gap, and the coefficient above all on the assumption that electrons and holes have the same relaxation time.", "Each mass is that of one parabolic band with as many holes and the same conductivity or Seebeck coefficient. Those are of the holes alone, and count the undoped crystal's own among them.", "While one sign of carrier conducts, the coefficient depends on how the relaxation time changes with energy, and not on its length. The second set of values has scattering in proportion to the density of states, which in doped crystals missed measurements by more, nearly always falling short, and sometimes had the wrong sign.", "Doping only moves the Fermi level in the static crystal's bands, which is crude at 10²¹ per cm³. Phonon drag and polarons are left out, and whether the crystal can be so doped or so heated isn't calculated."], "caution": "Some of these results are doubtful; see the notes after them.", "structure": {"cell": {"a": 5.844}, "sites": [["Sr", "2a", 0, 0, 0], ["Pd", "6c", 0.25, 0, 0.5], ["O", "8e", 0.25, 0.25, 0.25]], "relaxed_in": "r²SCAN", "starting_structure": "a measured one from the Crystallography Open Database"}, "values": {"net_doping_per_cm3": [1e+18, 1e+19, 1e+20, 1e+21], "seebeck_coefficient_microvolt_per_K": {"300 K": [444, 321, 174, 109], "600 K": [-67, 171, 312, 169], "900 K": [-48, -4, 275, 204]}, "seebeck_coefficient_with_scattering_by_density_of_states_microvolt_per_K": {"300 K": [248, 207, 64, 43], "600 K": [-246, -194, 129, 93], "900 K": [-190, -194, -104, 125]}, "conductivity_over_relaxation_time_1e18_per_ohm_m_s": {"300 K": [0.029, 0.26, 2.2, 19], "600 K": [0.42, 0.41, 2.1, 20], "900 K": [1.8, 1.7, 2.5, 20]}, "undoped_seebeck_coefficient_microvolt_per_K": {"300 K": -171, "600 K": -92, "900 K": -52}, "undoped_seebeck_coefficient_with_scattering_by_density_of_states_microvolt_per_K": {"300 K": -359, "600 K": -247, "900 K": -190}, "undoped_conductivity_over_relaxation_time_1e18_per_ohm_m_s": {"300 K": 0.014, "600 K": 0.43, "900 K": 1.8}, "undoped_carriers_of_each_sign_per_cm3": {"300 K": 1.6e+17, "600 K": 5.7e+18, "900 K": 2.5e+19}, "fermi_level_below_the_valence_band_top_eV": {"300 K": [-0.08, -0.02, 0.06, 0.18], "600 K": [-0.15, -0.12, 0.0, 0.16], "900 K": [-0.19, -0.18, -0.08, 0.12]}, "conductivity_mass_in_electron_masses": {"300 K": [1.1, 1.1, 1.3, 1.4], "600 K": [1.3, 1.3, 1.4, 1.4], "900 K": [1.4, 1.4, 1.4, 1.4]}, "seebeck_mass_in_electron_masses": {"300 K": [1.2, 1.2, 1.6, 4.0], "600 K": [2.5, 2.5, 2.8, 3.7], "900 K": [3.1, 3.1, 3.1, 3.3]}, "highest_power_factor_over_relaxation_time_1e10_W_per_m_K2_s": {"300 K": 23, "600 K": 57, "900 K": 82}, "doping_at_that_power_factor_per_cm3": {"300 K": 1e+21, "600 K": 1e+21, "900 K": 1e+21}, "seebeck_coefficient_at_that_power_factor_microvolt_per_K": {"300 K": 109, "600 K": 169, "900 K": 204}, "gap_of_these_bands_eV": 0.23}, "ground_state": {"method": "r²SCAN", "program": "dft", "energy_above_hull_meV_per_atom": 0, "magnetic_order": "none"}, "notes_on_the_results": {"notes": ["HSE06's levels were calculated at every k-point. A rough fit to them, from r²SCAN's bands, served only to choose the first of those k-points.", "The bands have a gap of 0.23 eV, against an overlap of 0.05 eV in r²SCAN with spin–orbit coupling. HSE06 was made self-consistent on a thin k-mesh, which can widen a narrow gap by about 0.05 eV.", "Within 0.3 eV of their top, the valence bands have maxima at Γ (one valley) and at Γ (one valley, shared by 2 bands, 0.16 eV lower).", "The sums count the calculated bands' states within 1.2 eV of the band edges, with BoltzTraP2's limit on the Fermi function's argument (fd._FD_XMAX) set to 60. For the second set, our script finds the mean squared velocity at each energy in bins of 0.005 meV, on up to eight randomly shifted k-meshes.", "BoltzTraP2 interpolated the bands from 67 k-points that symmetry leaves distinct, and misses further points near the edges by about 1 meV. As a check, the sums were repeated with those further points in the interpolation, and on a coarser mesh of the interpolated bands, each time with other random shifts. That changes the given tables of Seebeck coefficients and conductivities by 1% or less, with a coefficient's size taken as at least 86 μV/K and at most 500.", "If the real crystal has a gap, even HSE06 may leave it too narrow or closed, since the structure was relaxed without one, which can move the bonds that set it.", "The undoped crystal's own electrons and holes change the coefficient by 10 μV/K or more up to 10¹⁸ per cm³ at 300 K, up to 10¹⁹ at 600 K and up to 10²⁰ at 900 K, and the second set's often at heavier doping and lower temperature too. Those values, of which some even have their sign reversed, hang on the gap, and on giving electrons and holes the same relaxation time.", "The highest power factor is sought among the dopings of 10¹⁷ to 10²¹ per cm³ that give the coefficient the carriers' own sign, and leave the Fermi level within 0.5 eV of the gap. At 300, 600 and 900 K it is still rising at one of those limits.", "The remaining notes are on the crystal's structure and ground state.", "The ground state's bands, in r²SCAN, touch or overlap only slightly, and that functional can close a real gap."]}, "run_times": {"this_property": ["r²SCAN+SOC single point with band energies, 5 runs (16 atoms, 256 k-points): from 15 s (bands at 19 k-points) to 34 s (bands at 49 k-points) on 16 vCPUs (AMD EPYC), summing to 2.1 min.", "Gaussian-process model of a hybrid's correction to the bands, 5 runs: 1 to 3 s each on 4 vCPUs (AMD EPYC), summing to 10 s.", "HSE06+SOC single point with band energies, 12 runs (16 atoms, 3×3×3 k-mesh, light settings): from 45 s (bands at 6 k-points) to 6.6 min (bands at 43 k-points) on 32 vCPUs, summing to 26 min.", "BoltzTraP2, band interpolation and Boltzmann transport, 3 runs (16 atoms, 4 bands): from 7 s (95 irreducible k-points) to 17 s (67 irreducible k-points) on 4 vCPUs (AMD EPYC), summing to 33 s.", "BoltzTraP2, band interpolation and search for valleys (16 atoms, 4 bands, 67 irreducible k-points): 2 s on 4 vCPUs (AMD EPYC).", "Together these used 14 vCPU-hours."]}}